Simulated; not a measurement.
{"formula": "MnWN2", "space_group": "Pbcm", "property": "band gap", "method": {"name": "HSE06, without phonons or spin–orbit coupling, but for the values that name the coupling", "program": "dft", "known_error": "In our tests on 44 magnetic insulators of 3d metals, HSE06 missed the measured gap, mostly an edge of absorption, by 0.7 eV on average, and was usually too wide."}, "notes": ["Whether the gap is direct is judged in the zone of the magnetic cell, which is twice as large as the crystal's primitive cell and folds its bands.", "HSE06 can hold up moments and open a false gap in a compound that is really a metal, as many with one d electron or a mixed valence are.", "That is with the moments along c, and is only an estimate, since a magnet's band edges may be other states in the two methods.", "The remaining notes are on the crystal's structure and ground state.", "r²SCAN can choose the wrong magnetic order, or give one to a crystal that really has none."], "caution": "The crystal's structure or ground state is in some doubt; see the notes after the results.", "values": {"band_gap_eV": 1.1, "gap_type": "indirect", "least_direct_gap_eV": 1.83, "band_gap_with_spin_orbit_eV": 1.09}, "structure": {"cell": {"a": 2.9, "b": 5.04, "c": 11.113}, "sites": [["Mn", "4c", 0.2087, 0.25, 0], ["W", "4d", 0.2504, 0.2498, 0.25], ["N", "8e", 0.2524, 0.5828, 0.133]], "relaxed_in": "r²SCAN", "starting_structure": "a calculated one from the Alexandria database"}, "ground_state": {"method": "r²SCAN", "program": "dft", "energy_above_hull_meV_per_atom": 0, "band_gap_eV": 0.59, "band_gap_with_spin_orbit_eV": 0.58, "magnetic_order": "antiferromagnetic"}, "notes_on_the_results": {"notes": ["The gap with spin–orbit coupling is HSE06's, less the 0.01 eV that the coupling takes from the gap in r²SCAN on this structure.", "The remaining notes are on the crystal's structure and ground state.", "The crystal's relaxation began in space group P6_3/mmc with 8 atoms in the primitive cell, and didn't keep that symmetry.", "A non-collinear magnetic order, of which none was calculated, is likely to be lower."]}, "run_times": {"this_property": ["HSE06 single point with band energies (32 atoms, 24 k-points, bands at 7 k-points, spin-polarised): 44 s on 16 vCPUs (AMD EPYC)."]}}